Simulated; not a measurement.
{"formula": "IrSn4", "space_group": "P3_121", "property": "dilute substitutional solute", "of": {"solute": "Bi"}, "method": {"name": "r²SCAN supercell, relaxed in a fixed cell and corrected for its strain", "program": "dft", "known_error": "In pure non-magnetic metals, plain r²SCAN missed 22 measured heats of solution by 0.13 eV on average and up to 0.5, 32 changes of volume by 0.6 Å³ and up to 3.8, with transition metals' the worst, and 18 bindings with a vacancy by 0.07 eV and up to 0.2, and all three heats at saturation were 0.3 to 0.7 eV too high; no compound was checked."}, "notes": ["One atom of Bi took the place of one of Sn or Ir in a supercell of 60 atoms that repeats every 11.0 Å, and the atoms were relaxed in the fixed cell. Each of four unlike sites was calculated.", "An element's sites are numbered in the order in which the structure lists them.", "The values leave out spin–orbit coupling.", "The remaining notes are on the crystal's structure and ground state.", "r²SCAN puts grey tin, the reference for Sn, about 0.1 eV per atom too far below white tin, the metal (against the real difference in Mehl et al., arXiv:2010.07168). So a metal's formation energy can be about 0.1 eV too high for each Sn atom, as our fit to measured intermetallics also finds, with a wide scatter. That changes its energy above the hull only where elemental Sn is a competing phase."], "values": {"replaces": "Sn", "site": ["Sn", "3b", 0.6289, 0, "5/6"], "heat_of_solution_from_its_element_eV": 0.37, "chemical_potential_of_the_replaced_atom_for_that_heat_from_its_element_eV": 0.0, "heat_of_solution_at_saturation_eV": 0.37, "change_of_volume_Å3_per_solute_atom": 4.6}, "structure": {"cell": {"a": 6.849, "c": 8.617}, "sites": [["Ir", "3a", 0.3117, 0, "1/3"], ["Sn", "3b", 0.0842, 0, "5/6"], ["Sn", "3b", 0.6289, 0, "5/6"], ["Sn", "6c", 0.2341, 0.4952, 0.9344]], "relaxed_in": "r²SCAN", "starting_structure": "a calculated one from the Materials Cloud three-dimensional crystals database, as copied in the data set Massive Atomic Diversity"}, "ground_state": {"method": "r²SCAN", "program": "dft", "energy_above_hull_meV_per_atom": 13, "magnetic_order": "none"}, "notes_on_the_results": {"notes": ["Its heat of solution on Sn2 is 0.37 eV, counted from rhombohedral Bi (space group R-3m). That is for the growth of the host that favours the solute most, with a chemical potential, counted from the element at 0 K, of 0.00 eV for Sn, in equilibrium with elemental Sn. The heat would be 0.43 eV on Sn1, 0.48 eV on Sn3 and 2.42 eV on Ir, in the growth that favours each. None of the compounds of Bi that were calculated would form first in that growth, so the heat at saturation is the same. The higher the heat at saturation, the less dissolves.", "With the Bi on Sn2, relaxing moves the nearest atoms: 2 Ir by 0.03 Å outwards; 5 Sn by 0.08 Å outwards on average. The Bi ends 0.07 Å off the site, and as nearest neighbours has 2 Ir at 2.83 Å and 5 Sn at 3.06 to 3.31 Å. By the cell's stress and the host's bulk modulus, each atom of Bi would swell the crystal by 4.6 Å³, or 20% of a mean atom's volume. This state has no moments, and no run started with one on the solute.", "On Sn1 the Bi would change the volume by +3.6 Å³, and has 2 Ir at 2.92 Å and 7 Sn at 3.11 to 3.21 Å. On Sn3 it would change the volume by +3.8 Å³, and has 2 Ir at 2.81 to 2.85 Å and 5 Sn at 3.06 to 3.36 Å. On Ir it would change the volume by +31.8 Å³, and has 8 Sn at 3.02 to 3.29 Å.", "No site between the atoms was calculated. Each cell was relaxed again after the Bi had been pushed 0.3 Å off its place, so that no symmetry could hold it. That gained no more than 0.02 eV. A lower form may still have been missed. Zero-point motion and the entropy of vibrations are left out."]}, "run_times": {"this_property": ["Choice of a supercell: 2 s on 16 vCPUs (AMD EPYC).", "r²SCAN single point (15 atoms, 512 k-points): 61 s on 16 vCPUs (AMD EPYC).", "r²SCAN single point, 10 runs: from 23 s (15 atoms, 512 k-points) to 6.5 min (60 atoms, 128 k-points) on 16 vCPUs, summing to 26 min.", "r²SCAN relaxation in a fixed cell, 12 runs (60 atoms, 18 k-points): from 67 s (5 steps) to 4.2 min (7 steps) on 16 vCPUs, summing to 22 min.", "Together these used 13 vCPU-hours.", "Its runs, timed or not, include those on the perfect crystal, but not any shared ones behind its elements' energies and its competing phases."]}}